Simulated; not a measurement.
{"formula": "Ca5AlTi3NbSi5O25", "space_group": "P-1", "property": "Bader charges", "method": {"name": "r²SCAN, with Bader's analysis of the density", "program": "our DFT code", "known_error": "In our tests on over 100 crystals, our DFT code's and VASP's mean charges of an element differed by 0.01 e in the median, and by about 0.3 e at most, in perchlorates, where our DFT code's match a calculation with all the electrons."}, "notes": ["Sites are numbered by element in the order of the structure's list, and are given only where an element's atoms differ by 0.05 e or more.", "A Bader charge is not an oxidation state: in a salt it's usually smaller, and in an alloy it also counts how the atoms share the space.", "Our own script averages the atoms' charges, and gives any maximum of the density on a bond between two like atoms of a non-metal or metalloid to those atoms.", "The remaining notes are on the crystal's structure and ground state.", "In a wide-gap oxide of Ti, V, Nb, Ta, Mo or W, the gap in r²SCAN is typically 0 to 15% below the measured edge of absorption, by our tests."], "values": {"mean_charges_e": {"Ca": 1.64, "Al": 2.61, "Ti": 2.4, "Nb": 2.93, "Si": 3.31, "O": -1.5}, "charges_of_unlike_sites_e": {"O1": -1.66, "O2": -1.54, "O3": -1.66, "O4": -1.2, "O5": -1.52, "O6": -1.53, "O7": -1.36, "O8": -1.54, "O9": -1.53, "O10": -1.54, "O11": -1.55, "O12": -1.55, "O13": -1.53, "O14": -1.36, "O15": -1.52, "O16": -1.2, "O17": -1.51, "O18": -1.53, "O19": -1.55, "O20": -1.55, "O21": -1.66, "O22": -1.52, "O23": -1.66, "O24": -1.2, "O25": -1.54}, "mean_basin_volumes_Å3": {"Ca": 11.9, "Al": 3.2, "Ti": 6.7, "Nb": 8.7, "Si": 2.8, "O": 14.2}}, "structure": {"cell": {"a": 5.425, "b": 7.036, "c": 24.909, "alpha": 84.68, "beta": 86.02, "gamma": 76.28}, "sites": [["Ca", "2i", 0.0628, 0.3836, 0.1342], ["Ca", "2i", 0.1384, 0.0099, 0.2671], ["Ca", "2i", 0.2551, 0.8077, 0.5321], ["Ca", "2i", 0.3426, 0.3905, 0.6662], ["Ca", "2i", 0.4629, 0.1888, 0.9346], ["Al", "2i", 0.1978, 0.9003, 0.3993], ["Ti", "1a", 0, 0, 0], ["Ti", "1c", 0, 0.5, 0], ["Ti", "2i", 0.3984, 0.8029, 0.7994], ["Ti", "2i", 0.4007, 0.3007, 0.8009], ["Nb", "2i", 0.2026, 0.3979, 0.4003], ["Si", "2i", 0.0455, 0.8864, 0.136], ["Si", "2i", 0.1529, 0.5145, 0.2627], ["Si", "2i", 0.2525, 0.277, 0.5381], ["Si", "2i", 0.35, 0.9217, 0.6634], ["Si", "2i", 0.4461, 0.6879, 0.9359], ["O", "2i", 0.0329, 0.1542, 0.5385], ["O", "2i", 0.0415, 0.9399, 0.8226], ["O", "2i", 0.0783, 0.0658, 0.6488], ["O", "2i", 0.098, 0.2366, 0.9859], ["O", "2i", 0.0953, 0.4173, 0.3233], ["O", "2i", 0.1004, 0.9853, 0.0758], ["O", "2i", 0.1014, 0.1583, 0.413], ["O", "2i", 0.118, 0.3357, 0.7511], ["O", "2i", 0.1615, 0.4608, 0.577], ["O", "2i", 0.167, 0.2448, 0.8634], ["O", "2i", 0.2344, 0.5558, 0.937], ["O", "2i", 0.2411, 0.3379, 0.2225], ["O", "2i", 0.2816, 0.4602, 0.0497], ["O", "2i", 0.295, 0.6411, 0.3869], ["O", "2i", 0.3007, 0.8217, 0.7241], ["O", "2i", 0.3007, 0.565, 0.8135], ["O", "2i", 0.3042, 0.377, 0.477], ["O", "2i", 0.3173, 0.7365, 0.15], ["O", "2i", 0.3583, 0.8623, 0.9772], ["O", "2i", 0.3665, 0.6437, 0.263], ["O", "2i", 0.43, 0.9547, 0.3382], ["O", "2i", 0.4392, 0.7401, 0.6232], ["O", "2i", 0.4751, 0.8657, 0.4479], ["O", "2i", 0.5013, 0.0377, 0.7864], ["O", "2i", 0.4992, 0.7857, 0.8755]], "relaxed_in": "r²SCAN", "starting_structure": "a calculated one from the Materials Project"}, "ground_state": {"method": "r²SCAN", "program": "our DFT code", "energy_above_hull_meV_per_atom": 3, "magnetic_order": "none"}, "run_times": {"this_property": ["Our DFT code, r²SCAN single point with Bader charges (80 atoms, 48 k-points): 2.1 min on 16 vCPUs (Intel Xeon)."]}}